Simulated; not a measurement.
{"fragment": "SiH2OC(CH3)(CHC(CH3)(O))", "formula": "SiC5H9O2", "face": "Ru(10-15)", "about": "Part of a network of reactions for the thermal atomic layer deposition of Ru on itself. The slab was cut from the crystal at rev-vdW-DF2's lattice (a = 2.711, c = 4.276 Å), and is 7.2 Å thick, with its lowest 50% of atoms held. It has narrow (0001) terraces, between steps of both close-packed sorts. In rev-vdW-DF2's tests of this slab with Cl, CO and an adatom, a finer k-mesh than the energies' moved an energy of adsorption by up to 0.01 eV (0.6%), a wider cell (where the site was the same) by 0.01 eV (0.6%), and more held layers by 0.13 eV (7.0%), where the percentages are of those energies' mean size.", "method": "Plane-wave PAW DFT. rev-vdW-DF2 made the structures and vibrations, from starts that learned potentials proposed, and r²SCAN+rVV10, optB88-vdW and RPBE are single points on those structures. optB88-vdW is close kin to rev-vdW-DF2, so their agreement shows little, and RPBE has no dispersion, so it binds large fragments too weakly. A star marks what is adsorbed. Each fragment is alone in its cell on a clean face, where a film that grows is crowded and rough. Energies are electronic, with no zero-point energy unless they say so. The slab is Ru80, with its lowest 40 atoms held, in a cell of 1.35 nm² by 25 Å, with a dipole correction. Its k-mesh is 2×2 shifted for structures and 3×3 for energies, which are extrapolated from a Gaussian smearing of 0.2 eV. Each energy had a search for lower electronic states. rev-vdW-DF2's also tested for a magnet, and the other methods have spin only where it found one. Free molecules and solids were relaxed in rev-vdW-DF2 too, in cells and meshes of their own, and each method has one cutoff for them and the slab. Atoms count as bonded within 1.22 times the sum of their covalent radii plus 0.1 Å, and hollows of different stacking aren't told apart. Wavenumbers are with the slab held still, so by the reduced mass the stretch of a bond to one of its atoms is too low, by up to about half where that atom is much the lighter.", "search": "The learned potential PET-MAD relaxed 112 starts, which were made by docking it at random sites. It then tried 96 changes to the lowest. Another learned potential relaxed 144 more starts. DFT relaxed 5 of the proposed structures.", "known_errors": ["Against 9 binding energies of H, O and small molecules on Ru, Rh and Ir, derived from measurements, the mean absolute error was 0.33 eV (29% of the mean size) in rev-vdW-DF2, 0.49 (43%) in r²SCAN+rVV10, 0.33 (29%) in optB88-vdW and 0.29 (25%) in RPBE. In rev-vdW-DF2, all of them were too strong. RPBE's error is mostly that of NH₃ and two alkanes, which it binds too weakly or not at all. In rev-vdW-DF2, 7 differences between them of over 0.2 eV (0.61 on average) were 25% off, and 100% had the right sign. So rev-vdW-DF2 missed our pass mark (0.2 eV and 25%, with differences under 50% off and 85% right in sign). Trends between faces are barely tested. No measured case had a halogen, a precursor or a large ligand, or was on Mo or a compound.", "A random 75 early fragments were searched again, about three times as hard and from another seed. In rev-vdW-DF2 that found a state over 0.1 eV lower (3% of a mean formation energy) in 6 of them, by at most 0.8 eV. The larger ones among them had had about 50 to 65 starts on PET-MAD, where later ones have 112."], "first_starts_that_became_something_else_on_PET-MAD": {"SiHOC(CH3)(CHC(CH3)(O))* + H*": 23, "SiOC(CH3)(CHC(CH3)(O))* + 2 H*": 13, "cyclo[C(CH3)(CHC(CH3)(O))OSiH2]*": 7, "acac* + SiH* + H*": 5, "others": 11}, "formation_energy_eV": {"reaction": "5 CH4(g) + 2 H2O(g) + SiH4(g) → SiH2OC(CH3)(CHC(CH3)(O))* + 9.5 H2(g)", "rev-vdW-DF2": 0.72, "r²SCAN+rVV10": 0.76, "optB88-vdW": 0.88, "RPBE": 4.11, "range": "3.39 eV, 210% of their mean size (0.16 eV without RPBE)", "signs": "agree"}, "in_rev-vdW-DF2": {"bonded": "C to 1 Ru (×3); O to 2 Ru; Si to 5 Ru; H to 1 Ru (×2)", "bonds_to_the_slab_Å": {"C5–Ru(s)": [2.24], "O6–Ru(s)": [2.15, 2.19], "C7–Ru(s)": [2.51], "C9–Ru(s)": [2.18], "Si15–Ru(s)": [2.38, 2.38, 2.4, 2.86, 2.94], "H16–Ru(s)": [1.69], "H17–Ru(s)": [1.76]}, "own_bonds_Å": {"C1–C5": 1.51, "C5–O6": 1.39, "C5–C7": 1.44, "C7–C9": 1.46, "C9–C10": 1.51, "C9–O14": 1.45, "O14–Si15": 1.68, "Si15–H16": 1.88, "Si15–H17": 1.72}, "bader_charge_e": -0.54, "bader_charges_e": {"C1": 0.03, "C5": 0.41, "O6": -1.01, "C7": -0.11, "C9": 0.31, "C10": 0.0, "O14": -1.3, "Si15": 1.7}, "work_function_eV": {"clean": 4.87, "with_it": 4.62}, "d_band_centre_of_the_bonded_atoms_when_clean_eV": -1.46, "largest_move_of_a_slab_atom_Å": 0.19, "wavenumbers_cm-1": "83 122 130 174 196 211 217 239 248 273 277 309 322 367 402 439 449 462 483 532 541 605 744 780 839 847 905 932 973 983 1001 1027 1110 1204 1248 1326 1343 1364 1379 1400 1421 1451 1478 1727 2648 2903 2920 2966 2985 2999 3014", "poses_and_their_eV_above_it_on_the_structures_mesh": [["C to 1 Ru (×3); O to 2 Ru; Si to 5 Ru; H to 1 Ru (×2)", 0.0], ["C to 1 Ru (×3); O to 1 Ru; Si to 5 Ru; H to 1 Ru (×2)", 0.32], ["C to 1 Ru (×2); O to 1 Ru; C to 2 Ru; Si to 5 Ru; H to 1 Ru (×2)", 0.49]], "structure_Å": "C1 0.00 0.00 2.19; H2 -0.56 0.92 1.94; H3 1.07 0.18 1.99; H4 -0.14 -0.21 3.26; C5 -0.51 -1.18 1.39; O6 -1.89 -1.35 1.47; C7 0.37 -2.32 1.27; H8 1.43 -2.06 1.39; C9 0.12 -3.75 1.41; C10 -1.04 -4.27 2.23; H11 -1.91 -3.61 2.24; H12 -1.35 -5.31 1.90; H13 -0.72 -4.43 3.27; O14 1.32 -4.44 1.83; Si15 1.85 -5.45 0.60; H16 0.55 -6.79 0.84; H17 3.00 -6.41 1.45; Ru(s) -0.24 -1.09 -0.83; Ru(s) -2.40 -2.62 -0.18; Ru(s) -2.55 0.00 -0.12; Ru(s) -0.04 -3.79 -0.77; Ru(s) 2.42 -4.88 -1.64; Ru(s) 0.29 -6.56 -0.81; Ru(s) 3.81 -3.33 0.02; Ru(s) 4.11 -6.10 0.11"}, "doubts": ["Some of these results are doubtful; see the notes after them."], "notes_on_the_results": {"doubts": ["In DFT 1 of its 5 starts didn't stay whole, and the lowest of those became SiOC(CH3)(CHC(CH3)(O))* + 2 H*, so this minimum may be a high and short-lived one, whose energy is no guide to how strongly the face binds it."]}, "run_times": ["a search for a fragment's poses with the learned potential PET-MAD (97 atoms): 1,056 s on 16 vCPUs (AMD EPYC).", "relaxations with a learned potential, and not DFT (97 atoms): 40 s on one shared H100.", "rev-vdW-DF2 relaxation of a slab, 6 runs (80 to 97 atoms): 45 to 714 s each on 16 vCPUs (AMD EPYC, Intel Xeon).", "rev-vdW-DF2 single point on a slab, with a search for lower electronic states, 3 runs (80 to 97 atoms): 31 to 633 s each on 16 vCPUs (AMD EPYC, Intel Xeon).", "r²SCAN+rVV10 single point on a slab, with a search for lower electronic states, 2 runs (80 to 97 atoms): 170 to 337 s each on 16 vCPUs (AMD EPYC).", "optB88-vdW single point on a slab, with a search for lower electronic states, 2 runs (80 to 97 atoms): 45 to 76 s each on 16 vCPUs (AMD EPYC).", "RPBE single point on a slab, with a search for lower electronic states, 2 runs (80 to 97 atoms): 39 to 103 s each on 16 vCPUs (AMD EPYC).", "rev-vdW-DF2 force constants of an adsorbate by finite differences in the DFT code, 3 runs (97 atoms): 831 to 1,148 s each on 16 vCPUs (AMD EPYC)."]}